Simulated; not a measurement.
{"formula": "ScCu2Zn2", "space_group": "I4/mmm", "property": "optical response and colour of a metal", "method": {"name": "r²SCAN", "program": "dft", "known_error": "In our tests on 21 metals, its reflectance near 633 nm missed the measured one by 4 percentage points in the median, but by 19 to 28 in copper, TiN and AuAl₂, and in an earlier test by 38 in VN."}, "notes": ["The spectrum is that of independent particles, without local fields or spin–orbit coupling. The free electrons' damping isn't calculated, but taken as 0.1 eV. The transitions between bands are smeared by 0.1 eV, and their lifetimes, which would smooth peaks and dips, are left out.", "A reflectance is a flat surface's at normal incidence, and the colour is that of its mirror reflection in daylight. They and ε are means over polarisations. The film is free-standing and has that mean ε, and the sunlight is AM1.5G. The sphere is far smaller than the wavelength, and a value for a range is a mean over photon energy. The dip is the lowest clear local minimum from 390 to 750 nm, and its place is only rough.", "r²SCAN puts the filled d bands of Cu too high, so any transitions from them begin too low, in a true metal by some tenths of an eV.", "The lowest plasmon is taken as the first energy at which ε₁ rises through zero with an ε₂ under 2, or under 5 if that zero is sharp. The strongest peak of energy loss can lie far higher. Over 8 eV ε₁ often grazes zero, so the plasmon can be many eV wide, and another zero could have counted. Its energy hasn't been tested against measurement."], "values": {"unscreened_plasma_energy_of_free_electrons_eV": 6.89, "least_unscreened_plasma_energy_over_polarisations_eV": 6.14, "polarisation_of_plasmon_and_onset": "across c", "lowest_plasmon_eV": 12.61, "interband_onset_eV": null, "reflectance_percent": {"450 nm": 46, "550 nm": 56, "633 nm": 71, "650 nm": 73}, "permittivity_at_633_nm": {"ε1": -11, "ε2": 8.3}, "dip_in_reflectance": {"wavelength_nm": 450, "reflectance_percent": 46}, "interband_ε2": {"0.5 eV": 71, "0.75 eV": 32, "1 eV": 30, "1.25 eV": 26, "1.5 eV": 11, "2 eV": 7.6, "3 eV": 11, "5 eV": 5.3}, "plasmonic_quality_−ε1/ε2_at_633_nm": 1.3, "colour_CIELAB": {"L*": 81, "a*": 8, "b*": 11, "C*": 14}, "sunlight_absorbed_by_an_opaque_piece_percent": 27, "daylight_through_a_10_nm_film_percent": 43, "width_of_hyperbolic_range_eV": 0.0, "absorption_of_a_small_sphere_in_water_um2_per_um3": {"400 to 700 nm": 23, "700 to 1350 nm": 2.8}, "mean_interband_ε2_from_800_to_2500_nm": 30}, "structure": {"cell": {"a": 3.664, "c": 11.374}, "sites": [["Sc", "2a", 0, 0, 0], ["Cu", "4e", 0, 0, 0.3973], ["Zn", "4d", 0, 0.5, 0.25]], "relaxed_in": "r²SCAN", "starting_structure": "a calculated one from the Alexandria database"}, "ground_state": {"method": "r²SCAN", "program": "dft", "energy_above_hull_meV_per_atom": 101, "magnetic_order": "none"}, "notes_on_the_results": {"notes": ["The free electrons' plasma energy is 6.89 eV (7.2 across c and 6.1 along c). The plasmon is given for light polarised across c, where the crystal conducts best. With the transitions between bands, the lowest plasmon lies at 12.61 eV, where that polarisation's ε₁ rises through zero and ε₂, with the free electrons' part, is 0.72.", "Up to 8 eV, the mean ε₂ of the transitions between bands has a local peak of 12 at 3.4 eV. For light polarised across c, the ε₂ of the transitions between bands is already over 1 at 0.3 eV, the lowest energy that is looked at, so no onset is given. A clear window, in which it stays under 1 just above the plasmon, is looked for only where the plasmon lies under 5 eV.", "At 633 nm, by axis, ε is −13 + 9.2i across c and −6.7 + 6.6i along c. Depending on the polarisation, it reflects 75% across c and 63% along c, a contrast of 12 points.", "The absorption of a small sphere of it in water has no strong, clear peak between 0.5 and 5 eV, but rises to 99 μm² per μm³ by 5 eV. The sphere's plasmon needs ε₁ near −3.5 and a small ε₂.", "From 2.30 eV to 3.39 eV, ε₁ is negative for one polarisation and positive for another. But to count as hyperbolic it has to be larger in size than ε₂ in both, and no such range is 0.05 eV wide. Within that stretch it comes nearest at 2.67 eV, where ε is −3.9 + 9.3i across c and 4.0 + 9.4i along c."]}, "run_times": {"this_property": ["r²SCAN single point with independent-particle optics (5 atoms, 800 k-points, 400-point k-mesh for the optics, 68 bands, k·p interpolation between the k-points): 40 s on 4 vCPUs (Intel Xeon)."]}}